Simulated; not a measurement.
{"material": "Sb(0001) on ZrO₂-ended BaZrO₃(001) (cubic perovskite structure)", "family": "metal films on oxides and halides", "design": {"metal": "Sb(0001)", "substrate": "BaZrO3(001):ZrO2"}, "interface": "Sb(0001) on ZrO₂-ended BaZrO₃(001) (cubic perovskite structure)", "metal_structure": "α-arsenic", "model": "A clean film on a clean face, at 0 K. It is strained to a common cell with at least six of its atoms to a layer, and never to a smaller one or a multiple of that, even where the two lattices match, so it usually meets the face at many different sites. The work of adhesion is the work to part them, or twice the metal's surface energy if that is less. The contact angle follows from it by the Young–Dupré equation.", "method": "r²SCAN+rVV10 with PAW, in the DFT code. The learned potential PET-MAD searched for the face's reconstruction and the film's placing, and DFT relaxed the lowest that it found, with the ceramic's lower half held and the film's outer layers rigid. There is no dipole correction. The metal's surface energy is for the film's own strain, by r²SCAN+rVV10, with its own PAW datasets and a smooth cutoff centred on 300 eV. The crystal was strained in the plane as the film is, and its planes' spacing was relaxed. A slab of eight such planes, with one cell in the plane and so no room to reconstruct, was relaxed along its normal, and counted from that crystal. Left free, its planes had moved sideways by under 0.5 Å. With no strain that method gives 0.29 J/m², against 0.30 at 450 eV in the DFT code. Each material's crystal and the ceramic's surface energy were calculated once beforehand, and aren't among this design's timed runs. The crystals are from the DFT code, and a surface energy whose method isn't given above is from the DFT code.", "check_against_measurements": {"summary": "The work of adhesion was compared with published wetting, mostly read at second hand (Harding 1970, Ogino 1973, Li 1992, Gladkikh 2015, and others). Nearly all is of liquid drops, whose works were divided by 0.78, the median ratio of the liquids' measured tensions to the calculated surface energies. On 46 pairs, changes were 0.73 J/m² off, against 0.84 for predicting none, but changes of substrate alone were no better than predicting none, and Fe, Co and Ni on silica came out about 1 J/m² too low. So the least change is supported only for a change of metal. A single contact angle, fitted to all pairs, does better, at 0.60. Pairs that reacted in the laboratory were left out, though some are allowed here, such as Ti on MgO. The angle was not scored, and the height and the barrier are unchecked. Three pairs that were found later, on Y₂O₃ and BaTiO₃, were missed by 0.4 to 0.6 J/m², and leave those figures nearly as they are. Only 16 of the listed crystals were compared, so the rest are unchecked, as are films of Sb, Bi and compounds.", "properties": {"work of adhesion": {"bar": "missed, with an error in a change of 0.73 J/m² where at most 0.45 was allowed, and 73% of signs right where 80% were needed", "least_change_taken_as_resolved": "0.8 J/m²"}}, "failed": {"a work of adhesion's change between two substrates": "an error in a change of 0.68 J/m², against a bar of 0.45 and 0.60 for predicting no change"}}, "caution": "Some of these results are doubtful; see the notes after them.", "work_of_adhesion_J_per_m2": 0.4, "work_to_part_J_per_m2": 0.4, "work_to_part_before_sides_relax_J_per_m2": 0.41, "work_to_part_by_PET_MAD_J_per_m2": 0.25, "given_back_as_sides_relax_J_per_m2": {"film": 0.0, "ceramic": 0.01}, "contact_angle_degrees": 50, "metal_surface_energy_J_per_m2": 0.24, "ceramic_surface_energy_mean_of_both_faces_J_per_m2": 1.36, "first_layer_above_highest_ceramic_atom_angstrom": 3.07, "first_layer_to_nearest_ceramic_atom": {"Sb–Ba": {"least_angstrom": 5.11, "mean_angstrom": 5.3, "film_atoms": 8, "film_atoms_near_the_least": 6, "near_means_within_angstrom": 0.35}, "Sb–O": {"least_angstrom": 3.33, "mean_angstrom": 3.38, "film_atoms": 8, "film_atoms_near_the_least": 8, "near_means_within_angstrom": 0.35}, "Sb–Zr": {"least_angstrom": 3.33, "mean_angstrom": 3.51, "film_atoms": 8, "film_atoms_near_the_least": 6, "near_means_within_angstrom": 0.35}}, "in_the_top_angstrom_of_a_cell_of_the_bare_face": "2 O and 1 Zr", "area_angstrom2": 123.1, "film_principal_strains": [-0.021, -0.0311], "angle_as_laid_between_film_shortest_in_plane_bond_and_face_shortest_repeat_degrees": 0.0, "k_mesh": [6, 1, 1], "electron_barrier_with_HSE06_edges_eV": 2.3, "ceramic_HSE06_gap_on_its_mesh_eV": 4.71, "barrier_range_over_the_middle_atoms_eV": 0.72, "barrier_definition": "The bulk's HSE06 conduction edge, lined up on the electrostatic potential at the slab's middle atoms, less the slab's r²SCAN+rVV10 Fermi level. The range is the span of those atoms' line-ups. That span is between single sites of a thin, relaxed slab, and isn't the mean's error. In 173 test designs the innermost atoms alone moved the mean by at most about 0.25 eV.", "crystals": ["Sb is indexed in R-3m, with a = 4.328 Å, c = 11.344 Å, as DFT relaxed it. It started from the Crystallography Open Database's entry 9009655, which PET-MAD relaxed first."], "structure_relaxed_by_PET_MAD": {"cell_angstrom": [[4.193, 0.0, 0.0], [0.0, 29.353, 0.0], [0.0, 0.0, 29.957]], "elements": ["Ba", "Ba", "Ba", "Ba", "Ba", "Ba", "Ba", "O", "O", "O", "O", "O", "O", "O", "Zr", "Zr", "Zr", "Zr", "Zr", "Zr", "Zr", "O", "O", "O", "O", "O", "O", "O", "O", "O", "O", "O", "O", "O", "O", "Ba", "Ba", "Ba", "Ba", "Ba", "Ba", "Ba", "O", "O", "O", "O", "O", "O", "O", "Zr", "Zr", "Zr", "Zr", "Zr", "Zr", "Zr", "O", "O", "O", "O", "O", "O", "O", "O", "O", "O", "O", "O", "O", "O", "Sb", "Sb", "Sb", "Sb", "Sb", "Sb", "Sb", "Sb", "Sb", "Sb", "Sb", "Sb", "Sb", "Sb", "Sb", "Sb", "Sb", "Sb", "Sb", "Sb", "Sb", "Sb", "Sb", "Sb", "Sb", "Sb", "Sb", "Sb", "Sb", "Sb", "Sb", "Sb", "Sb", "Sb", "Sb", "Sb", "Sb", "Sb", "Sb", "Sb", "Sb", "Sb", "Sb", "Sb", "Sb", "Sb", "Sb", "Sb"], "positions_angstrom": [[4.192, 29.35, 5.616], [4.192, 4.19, 5.616], [4.192, 8.383, 5.616], [4.192, 12.576, 5.616], [4.192, 16.77, 5.616], [4.192, 20.963, 5.616], [4.192, 25.156, 5.616], [2.098, 2.1, 5.5], [2.098, 6.294, 5.5], [2.098, 10.487, 5.5], [2.098, 14.68, 5.5], [2.098, 18.873, 5.5], [2.098, 23.067, 5.5], [2.098, 27.26, 5.5], [2.097, 2.097, 7.541], [2.097, 6.29, 7.541], [2.097, 10.483, 7.541], [2.097, 14.676, 7.541], [2.097, 18.87, 7.541], [2.097, 23.063, 7.541], [2.097, 27.256, 7.541], [0.0, 2.097, 7.541], [0.0, 6.29, 7.541], [0.0, 10.483, 7.541], [0.0, 14.676, 7.541], [0.0, 18.87, 7.541], [0.0, 23.063, 7.541], [0.0, 27.256, 7.541], [2.097, 0.0, 7.541], [2.097, 4.193, 7.541], [2.097, 8.387, 7.541], [2.097, 12.58, 7.541], [2.097, 16.773, 7.541], [2.097, 20.966, 7.541], [2.097, 25.16, 7.541], [-0.005, -0.007, 9.82], [0.008, 4.204, 9.821], [-0.003, 8.403, 9.806], [0.002, 12.595, 9.793], [-0.0, 16.774, 9.788], [-0.001, 20.958, 9.792], [0.003, 25.144, 9.804], [2.1, 2.103, 9.72], [2.113, 6.301, 9.717], [2.076, 10.5, 9.706], [2.124, 14.68, 9.702], [2.072, 18.866, 9.699], [2.123, 23.056, 9.706], [2.083, 27.245, 9.716], [2.1, 2.099, 11.705], [2.106, 6.311, 11.708], [2.077, 10.506, 11.699], [2.115, 14.688, 11.703], [2.072, 18.863, 11.698], [2.115, 23.044, 11.706], [2.081, 27.239, 11.705], [4.198, 2.099, 11.738], [4.211, 6.29, 11.713], [4.17, 10.484, 11.67], [4.223, 14.679, 11.658], [4.164, 18.872, 11.656], [4.222, 23.063, 11.678], [4.178, 27.261, 11.716], [2.082, -0.005, 11.677], [2.118, 4.201, 11.692], [2.087, 8.402, 11.688], [2.104, 12.59, 11.7], [2.097, 16.774, 11.692], [2.095, 20.956, 11.689], [2.112, 25.147, 11.691], [3.071, 7.525, 15.006], [5.164, 33.264, 15.007], [3.024, 14.944, 14.949], [5.217, 11.218, 14.965], [3.003, 22.419, 14.937], [5.27, 18.685, 14.928], [3.083, 29.677, 15.007], [5.239, 26.086, 14.975], [5.173, 6.346, 16.596], [3.068, 32.088, 16.612], [5.143, 13.694, 16.486], [3.107, 10.005, 16.532], [5.132, 21.136, 16.457], [3.146, 17.417, 16.46], [5.194, 28.47, 16.592], [3.116, 24.823, 16.522], [5.18, 8.82, 19.166], [3.083, 5.15, 19.166], [5.18, 16.158, 19.166], [3.083, 12.489, 19.166], [5.18, 23.496, 19.166], [3.083, 19.827, 19.166], [5.18, 30.834, 19.166], [3.083, 27.165, 19.166], [3.083, 7.596, 20.676], [5.18, 33.28, 20.676], [3.083, 14.935, 20.676], [5.18, 11.266, 20.676], [3.083, 22.273, 20.676], [5.18, 18.604, 20.676], [3.083, 29.611, 20.676], [5.18, 25.942, 20.676], [5.18, 6.374, 22.947], [3.083, 32.057, 22.947], [5.18, 13.712, 22.947], [3.083, 10.043, 22.947], [5.18, 21.05, 22.947], [3.083, 17.381, 22.947], [5.18, 28.388, 22.947], [3.083, 24.719, 22.947], [5.18, 8.82, 24.457], [3.083, 5.15, 24.457], [5.18, 16.158, 24.457], [3.083, 12.489, 24.457], [5.18, 23.496, 24.457], [3.083, 19.827, 24.457], [5.18, 30.834, 24.457], [3.083, 27.165, 24.457]]}, "structure_relaxed_by_DFT": {"cell_angstrom": [[4.193, 0.0, 0.0], [0.0, 29.353, 0.0], [0.0, 0.0, 29.957]], "elements": ["Ba", "Ba", "Ba", "Ba", "Ba", "Ba", "Ba", "O", "O", "O", "O", "O", "O", "O", "Zr", "Zr", "Zr", "Zr", "Zr", "Zr", "Zr", "O", "O", "O", "O", "O", "O", "O", "O", "O", "O", "O", "O", "O", "O", "Ba", "Ba", "Ba", "Ba", "Ba", "Ba", "Ba", "O", "O", "O", "O", "O", "O", "O", "Zr", "Zr", "Zr", "Zr", "Zr", "Zr", "Zr", "O", "O", "O", "O", "O", "O", "O", "O", "O", "O", "O", "O", "O", "O", "Sb", "Sb", "Sb", "Sb", "Sb", "Sb", "Sb", "Sb", "Sb", "Sb", "Sb", "Sb", "Sb", "Sb", "Sb", "Sb", "Sb", "Sb", "Sb", "Sb", "Sb", "Sb", "Sb", "Sb", "Sb", "Sb", "Sb", "Sb", "Sb", "Sb", "Sb", "Sb", "Sb", "Sb", "Sb", "Sb", "Sb", "Sb", "Sb", "Sb", "Sb", "Sb", "Sb", "Sb", "Sb", "Sb", "Sb", "Sb"], "positions_angstrom": [[4.192, 29.35, 5.616], [4.192, 4.19, 5.616], [4.192, 8.383, 5.616], [4.192, 12.576, 5.616], [4.192, 16.77, 5.616], [4.192, 20.963, 5.616], [4.192, 25.156, 5.616], [2.098, 2.1, 5.5], [2.098, 6.294, 5.5], [2.098, 10.487, 5.5], [2.098, 14.68, 5.5], [2.098, 18.873, 5.5], [2.098, 23.067, 5.5], [2.098, 27.26, 5.5], [2.097, 2.097, 7.541], [2.097, 6.29, 7.541], [2.097, 10.483, 7.541], [2.097, 14.676, 7.541], [2.097, 18.87, 7.541], [2.097, 23.063, 7.541], [2.097, 27.256, 7.541], [0.0, 2.097, 7.541], [0.0, 6.29, 7.541], [0.0, 10.483, 7.541], [0.0, 14.676, 7.541], [0.0, 18.87, 7.541], [0.0, 23.063, 7.541], [0.0, 27.256, 7.541], [2.097, 0.0, 7.541], [2.097, 4.193, 7.541], [2.097, 8.387, 7.541], [2.097, 12.58, 7.541], [2.097, 16.773, 7.541], [2.097, 20.966, 7.541], [2.097, 25.16, 7.541], [-0.004, -0.008, 9.792], [0.004, 4.201, 9.794], [-0.001, 8.401, 9.786], [-0.001, 12.594, 9.778], [-0.0, 16.773, 9.775], [-0.001, 20.956, 9.777], [0.0, 25.143, 9.784], [2.1, 2.102, 9.716], [2.106, 6.297, 9.713], [2.081, 10.498, 9.704], [2.114, 14.681, 9.699], [2.077, 18.864, 9.697], [2.114, 23.054, 9.703], [2.083, 27.244, 9.71], [2.098, 2.096, 11.691], [2.105, 6.302, 11.692], [2.087, 10.498, 11.685], [2.103, 14.684, 11.687], [2.088, 18.865, 11.683], [2.104, 23.05, 11.687], [2.087, 27.245, 11.687], [4.197, 2.098, 11.76], [4.206, 6.283, 11.738], [4.172, 10.473, 11.695], [4.215, 14.673, 11.671], [4.168, 18.873, 11.664], [4.215, 23.072, 11.694], [4.176, 27.268, 11.731], [2.079, -0.003, 11.674], [2.116, 4.198, 11.689], [2.083, 8.396, 11.692], [2.104, 12.586, 11.719], [2.094, 16.774, 11.725], [2.091, 20.96, 11.713], [2.107, 25.153, 11.7], [3.113, 7.601, 14.818], [5.146, 33.31, 14.809], [3.079, 14.981, 14.856], [5.189, 11.296, 14.82], [3.069, 22.358, 14.838], [5.222, 18.67, 14.846], [3.119, 29.671, 14.822], [5.198, 26.026, 14.819], [5.201, 6.387, 16.397], [3.059, 32.105, 16.401], [5.182, 13.727, 16.391], [3.093, 10.05, 16.372], [5.179, 21.115, 16.383], [3.113, 17.425, 16.392], [5.216, 28.456, 16.401], [3.091, 24.799, 16.387], [5.189, 8.815, 18.83], [3.092, 5.146, 18.83], [5.189, 16.154, 18.83], [3.092, 12.484, 18.83], [5.189, 23.492, 18.83], [3.092, 19.823, 18.83], [5.189, 30.83, 18.83], [3.092, 27.161, 18.83], [3.092, 7.592, 20.34], [5.189, 33.276, 20.34], [3.092, 14.931, 20.34], [5.189, 11.262, 20.34], [3.092, 22.269, 20.34], [5.189, 18.6, 20.34], [3.092, 29.607, 20.34], [5.189, 25.938, 20.34], [5.189, 6.369, 22.612], [3.092, 32.053, 22.612], [5.189, 13.708, 22.612], [3.092, 10.038, 22.612], [5.189, 21.046, 22.612], [3.092, 17.377, 22.612], [5.189, 28.384, 22.612], [3.092, 24.715, 22.612], [5.189, 8.815, 24.122], [3.092, 5.146, 24.122], [5.189, 16.154, 24.122], [3.092, 12.484, 24.122], [5.189, 23.492, 24.122], [3.092, 19.823, 24.122], [5.189, 30.83, 24.122], [3.092, 27.161, 24.122]]}, "notes_on_the_results": {"warnings": ["To fit the cell, the film's area is reduced by over 5%. The metal's surface energy is that strained film's. The comparison with measurements used unstrained ones, so it doesn't test this one.", "The work to part, the contact angle and any cap on the work of adhesion are the strained film's too. A thick film or a drop would shed the strain, and its values would need a less strained cell."]}, "run_times": ["search of a film's placings with PET-MAD (118 atoms): 90 s on 16 vCPUs (AMD EPYC).", "r²SCAN+rVV10 relaxation of a slab, 5 runs (48 to 118 atoms): 43 to 328 s each on 16 vCPUs (AMD EPYC, Intel Xeon).", "r²SCAN+rVV10 relaxation of a joined cell (118 atoms): 256 s on 16 vCPUs (AMD EPYC).", "r²SCAN+rVV10 relaxation of a bare slab, 2 runs (70 atoms): 80 to 114 s each on 16 vCPUs (AMD EPYC).", "r²SCAN+rVV10 relaxation of a bare film in the DFT code, 2 runs (48 atoms): 67 to 130 s each on 16 vCPUs (AMD EPYC, Intel Xeon).", "r²SCAN+rVV10 single point of a crystal (5 atoms): 5 s on 16 vCPUs (AMD EPYC).", "HSE06 single point of a crystal (5 atoms): 6 s on 16 vCPUs (AMD EPYC).", "r²SCAN+rVV10 single point of a joined cell (118 atoms): 105 s on 16 vCPUs (Intel Xeon).", "r²SCAN+rVV10 relaxation of a metal's crystal and slab, 4 runs (8 atoms): 15 to 79 s each on 16 vCPUs (AMD EPYC, Intel Xeon)."]}